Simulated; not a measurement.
{"material": "amorphous Si₆₃Li₂₅Na₁₂ oxide", "nominal_atomic_percent": {"Li": 10.22, "Na": 4.91, "O": 59.1, "Si": 25.77}, "how_its_cells_were_made": "The learned potential PET-MAD-S 1.6 cooled 6 melts of about 100 atoms (starting temperature 3900 to 4300 K) at 110 to 120 K/ps, with its pressure corrected to DFT's, to 45% of their starting temperature, and then to 300 K in a few ps. VASP, in r²SCAN+rVV10 without spin, then relaxed each glass's atoms and volume at 0 K. Springs kept the hot anions from pairing. So fast a quench leaves more disorder than a real glass has, and the composition may really crystallise or unmix.", "cell": "Number 1 of 6. One cell's values scatter about the glass's.", "atoms_in_the_cell": {"Li": 11, "Na": 5, "O": 60, "Si": 26}, "structure": {"method": "A learned potential's quench, last relaxed in r²SCAN+rVV10 by our DFT code.", "cubic_cell_side_angstrom": 11.077, "positions_angstrom": {"Li": [[0.11, 9.79, 1.22], [4.42, 2.5, 1.35], [2.64, 7.33, 9.76], [10.52, 6.94, 0.49], [9.83, 8.86, 3.12], [9.07, 7.19, 5.46], [9.8, 5.19, 9.12], [5.48, 9.06, 9.22], [8.59, 2.61, 8.49], [10.74, 0.52, 9.86], [0.92, 5.37, 10.19]], "Na": [[6.51, 5.01, 2.33], [2.44, 9.86, 8.93], [2.04, 5.41, 7.66], [10.28, 10.13, 6.69], [7.56, 4.58, 6.41]], "O": [[8.9, 2.67, 0.56], [9.74, 7.38, 8.57], [2.53, 9.82, 0.79], [7.5, 4.82, 0.26], [9.81, 8.88, 10.74], [2.0, 2.55, 8.56], [2.42, 7.75, 7.95], [3.0, 1.15, 1.74], [6.93, 1.46, 7.6], [8.81, 5.52, 4.84], [0.75, 7.39, 10.19], [0.1, 5.67, 3.68], [10.53, 10.51, 2.82], [10.13, 5.11, 11.06], [10.95, 7.76, 2.08], [7.27, 6.77, 9.61], [7.04, 0.84, 1.29], [5.46, 4.87, 9.67], [4.37, 5.34, 0.95], [10.37, 1.98, 8.78], [2.84, 5.5, 9.8], [8.0, 4.46, 8.69], [2.97, 0.75, 10.22], [1.78, 7.76, 3.93], [5.08, 10.12, 1.32], [6.34, 8.78, 5.22], [7.89, 9.18, 9.03], [4.0, 7.85, 1.79], [7.47, 9.38, 0.64], [5.92, 6.14, 5.52], [3.68, 3.19, 10.69], [0.13, 9.71, 8.69], [0.88, 9.98, 5.03], [7.64, 7.37, 7.04], [8.69, 2.45, 6.19], [3.95, 1.49, 4.23], [5.76, 10.81, 9.36], [5.03, 7.88, 7.31], [2.03, 6.07, 1.99], [1.36, 1.16, 3.76], [3.39, 6.27, 5.99], [5.37, 3.17, 2.77], [8.99, 4.67, 2.35], [8.93, 8.91, 4.77], [0.28, 4.51, 8.56], [2.98, 10.21, 3.51], [4.32, 5.95, 3.45], [8.75, 0.25, 10.47], [6.89, 2.07, 10.03], [4.59, 2.01, 8.56], [4.42, 3.96, 5.16], [0.29, 2.86, 6.53], [0.64, 0.42, 0.37], [4.13, 8.51, 10.31], [6.33, 2.28, 5.13], [7.08, 10.07, 3.13], [7.63, 11.07, 5.54], [3.26, 8.92, 5.72], [10.2, 3.31, 4.2], [10.31, 0.83, 5.15]], "Si": [[0.4, 2.97, 8.2], [9.0, 4.3, 0.76], [5.03, 2.72, 4.24], [4.06, 4.81, 10.49], [0.88, 6.85, 2.89], [5.98, 1.21, 8.91], [6.63, 10.37, 1.62], [4.46, 5.55, 5.0], [10.83, 8.37, 9.46], [10.21, 2.4, 5.52], [3.63, 6.31, 2.02], [2.22, 9.19, 4.52], [9.77, 4.83, 3.79], [0.17, 0.07, 4.05], [3.45, 7.73, 6.8], [7.9, 1.5, 0.09], [2.85, 0.75, 3.32], [3.26, 2.16, 9.46], [7.36, 1.48, 6.06], [8.15, 7.63, 8.58], [7.56, 9.71, 4.64], [6.23, 7.57, 6.25], [2.18, 0.32, 0.52], [8.44, 9.73, 10.48], [7.06, 5.13, 9.78], [3.98, 9.06, 0.71]]}}, "density": {"method": "The volume that VASP's r²SCAN+rVV10 gave after the learned potential's quench.", "known_error": "It was 4% from the measured density (root mean square) in 45 oxide glasses and dense films.", "g_per_cm3": 2.3}, "thermal_conductivity": {"method": "Calculated by the harmonic theory of Allen and Feldman, in r²SCAN+rVV10 without spin, by our plane-wave PAW DFT code. That relaxed the cell's atoms again at its volume, to 0.003 eV/Å, and found its force constants by perturbation theory, at 500 eV and Γ. They were interpolated to 4×4×4 wavevectors, with the long-ranged forces of the Born charges. A mode's diffusivity sums its couplings to the others by the heat flux, and we gave that sum's delta function a Gaussian's standard deviation of 1.4 meV, which is four spacings of the lower half of the modes. The modes have Bose–Einstein statistics, and the structure is frozen at every temperature. Anharmonicity, the long free paths of sound waves, any electrons' heat and a film's interfaces are left out.", "known_error": "It usually reads low, and it failed its check on films. For about 55 bulk oxide glasses at room temperature, it gave a median 0.8 of the measured value, and 0.65 to 1.1 for eight in ten. About a quarter of those were measured as diffusivities, which we multiplied by our own heat capacities. For 19 oxide and nitride films the median was 0.8 too, but that range was 0.5 to 1.6, and it predicted the changes between one laboratory's films no better than assuming none. In–Zn and In–Ga–Zn oxides read 0.45 to 0.75, and no oxide of Hf or Zr could be checked. Other temperatures are nearly unchecked, and the cold values can be much lower still, as Si₃N₄'s was at 100 K.", "at_300_k_w_per_m_k": 0.979, "along_x_y_and_z_at_300_k_w_per_m_k": [0.907, 1.03, 0.998], "by_temperature_w_per_m_k": {"100 K": 0.495, "150 K": 0.686, "200 K": 0.817, "250 K": 0.91, "300 K": 0.979, "400 K": 1.07, "500 K": 1.13, "600 K": 1.17}}, "dielectric_response": {"method": "Perturbation theory in r²SCAN+rVV10 by our DFT code, on a shifted 2×2×2 mesh, with the ions' part from the harmonic modes at Γ. One soft mode can dominate that part in a cell.", "known_error": "These weren't themselves checked against measurements. In 356 oxide cells both constants were a median 2% above those of a method in VASP, whose static constant erred by about 25% against measured oxides. That one was 1.6 to 1.8 times too high for five of nine films with much La or Zr, and only 0.4 to 0.6 of the four highest measured constants, those of Nb₂O₅, SrTa₂O₆, LaLuO₃ and a bismuth borate.", "electronic_dielectric_constant": 2.26, "static_dielectric_constant": 5.2, "mean_born_charges_e": {"Li": 1.02, "Na": 1.08, "O": -1.62, "Si": 3.11}}, "run_times": ["r²SCAN+rVV10 relaxation, perturbation theory with a field and Allen–Feldman sums in our DFT code (102 atoms): 390 s on 16 vCPUs (AMD EPYC)."]}